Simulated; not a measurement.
{"formula": "La2CuScTe5", "space_group": "Cmc2_1", "property": "refractive index and optical absorption", "method": {"name": "r²SCAN+rVV10 by independent particles, moved to HSE06's gap, without excitons, local fields, phonons or spin–orbit coupling", "program": "dft", "known_error": "In our tests on 54 crystals with direct gaps over 1.2 eV, it missed the refractive index measured below the gap by 3% on average, while Abbe numbers were about a quarter too high, and absorption near the edge was often only half the measured."}, "notes": ["The onsets share the error of HSE06's gap. In our tests on 80 compounds of Cu or Ag, HSE06 missed the measured gap by 0.35 eV on average, and was usually too narrow.", "The remaining notes are on the crystal's structure and ground state.", "r²SCAN+rVV10 puts Cu's and Ag's filled d levels too high, so such a compound's gap is typically 0.6 to 1.1 eV too narrow, and can close."], "caution": "Some of these results are doubtful; see the notes after them.", "values": {"refractive_index_at_long_wavelengths": 3.46, "electronic_permittivity": 12.0, "refractive_index_at_589_nm": 4.08, "refractive_index_at_589_nm_by_polarisation": {"along a": 3.81, "along b": 4.31, "along c": 4.1}, "birefringence_at_long_wavelengths": 0.028, "birefringence_at_589_nm": 0.499, "abbe_number": null, "onset_of_direct_absorption_at_1_per_μm_eV": 0.99, "onset_above_band_gap_eV": 0.32, "onset_of_direct_absorption_at_10_per_μm_eV": 1.32, "direct_absorption_at_589_nm_per_μm": 13, "efficiency_of_an_ideal_solar_cell_0.5_μm_thick_by_direct_absorption_percent": 17.7}, "structure": {"cell": {"a": 4.311, "b": 18.846, "c": 12.849}, "sites": [["La", "4a", 0, 0.1113, 0], ["La", "4a", 0, 0.1251, 0.3807], ["Cu", "4a", 0, 0.4266, 0.2355], ["Sc", "4a", 0, 0.1895, 0.678], ["Te", "4a", 0, 0.0445, 0.6333], ["Te", "4a", 0, 0.288, 0.0255], ["Te", "4a", 0, 0.3064, 0.3366], ["Te", "4a", 0, 0.3497, 0.6874], ["Te", "4a", 0, 0.5, 0.4057]], "relaxed_in": "r²SCAN+rVV10", "starting_structure": "a calculated one from the Alexandria database"}, "ground_state": {"method": "r²SCAN+rVV10", "program": "dft", "energy_above_hull_meV_per_atom": 2, "magnetic_order": "none"}, "notes_on_the_results": {"notes": ["Every transition is moved up by 0.36 eV, which makes the least direct gap 0.67 eV, as in HSE06. That is also its band gap.", "The transition across r²SCAN+rVV10's least direct gap, at Γ, is forbidden or nearly so: its Kane energy 2|p|²/m is under 0.01 eV. The first transition at that point whose mean Kane energy is 1 eV or more lies 1.93 eV higher.", "Direct absorption that is under 1 per μm, but can still matter in a thick piece, begins at the least direct gap of 0.67 eV.", "Some polarisation reaches 1 per μm at 0.96 eV, and at 1.07 eV all of them do, a spread of 0.11 eV. By axis, it is first reached at 1.06 eV along a, 0.96 eV along b and 1.07 eV along c.", "Up to 8 eV, the mean ε₂, smoothed by 0.1 eV, has peaks of 4.9 at 1.4 eV, 12 at 2.6 eV, 12 at 4.1 eV and 12 at 5.0 eV.", "Light of 589 nm lies above the direct gap, so the index there is the real part of a complex one, which we haven't tested and which can change fast with the wavelength. The mean index rises by 0.1223 from 656 to 486 nm, for an Abbe number of 25.2, which doesn't count, since the crystal absorbs at or near those wavelengths.", "Sunlight (AM1.5G) offers 61.1 mA/cm² above the band gap of 0.67 eV, of which a film 500 nm thick on a mirror, with no reflection at its front, absorbs 49.7. With only the radiative loss of a perfect absorber with that gap, a film's efficiency would be 17.7%. That is as uncertain as the absorption near the edge.", "The shift exceeds the gap that it corrects, so the strength of the absorption near the edge is uncertain. If p, d or f levels of Te form a band edge, spin–orbit coupling mixes them, which can brighten a weak or forbidden transition, though not one that parity forbids, and can shrink the spread between polarisations. r²SCAN+rVV10 misplaces the f levels of La, so the transitions from or to them are unreliable.", "Spin–orbit coupling, which is left out, narrows the least direct gap by 0.16 eV, and may move the onsets by as much.", "The remaining notes are on the crystal's structure and ground state.", "The ground state's band edges weren't searched for again with spin–orbit coupling, so its gap with that may be too wide."]}, "run_times": {"this_property": ["HSE06 single point with band energies (18 atoms, 60 k-points, bands at 2 k-points): 57 s on 32 vCPUs (AMD EPYC).", "HSE06 single point (18 atoms, 60 k-points): 48 s on 32 vCPUs (AMD EPYC).", "r²SCAN+rVV10 single point with independent-particle optics (18 atoms, 81 k-points, 282 bands, k·p interpolation between the k-points): 82 s on 16 vCPUs (AMD EPYC).", "r²SCAN+rVV10 single point with independent-particle optics (18 atoms, 81 k-points, 1 k-point for the optics, 82 empty bands): 47 s on 16 vCPUs (AMD EPYC).", "Together these used 90 vCPU-minutes."]}}